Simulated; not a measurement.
{"step": "Ta(NH)Br3* → Ta(NH)Br2* + Br*", "face": "ε-TaN(10-11)", "about": "Part of a network of reactions for the thermal atomic layer deposition of TaN on itself. The slab was cut from the crystal at rev-vdW-DF2's lattice (a = 5.210, c = 2.913 Å), and is 9.2 Å thick, with its lowest 58% of atoms held and N outermost. In rev-vdW-DF2 it had the lowest surface energy of 12 endings with the film's own formula, of 4 low-index faces that aren't polar, each in its smallest cell. In rev-vdW-DF2's tests of this slab with Cl, CO and an adatom, a finer k-mesh than the energies' moved an energy of adsorption by up to 0.02 eV (0.7%), a wider cell (where the site was the same) by 0.006 eV (0.3%), and more held layers by 0.03 eV (1.1%), where the percentages are of those energies' mean size. Vibrations are taken on a rigid slab, so by the reduced mass the stretch of a bond to one of its N, other than H's, can be a quarter or more too low. The film is taken to be this form of the crystal, though it may grow in another, or be amorphous.", "method": "Plane-wave PAW DFT in our DFT code. rev-vdW-DF2 made the structures and vibrations, from starts that learned potentials proposed, and r²SCAN+rVV10, optB88-vdW and RPBE are single points on those structures. optB88-vdW is close kin to rev-vdW-DF2, so their agreement shows little, and RPBE has no dispersion, so it binds large fragments too weakly. A star marks what is adsorbed. Each fragment is alone in its cell on a clean face, where a film that grows is crowded and rough. Energies are electronic, with no zero-point energy unless they say so. The slab is Ta48N48, with its lowest 56 atoms held, in a cell of 1.12 nm² by 25 Å, with a dipole correction. Its k-mesh is 2×2 shifted for structures and 3×3 shifted for energies, which are extrapolated from a Gaussian smearing of 0.2 eV. Each energy had a search for lower electronic states. rev-vdW-DF2's also tested for a magnet, and the other methods have spin only where it found one. Wavenumbers are with the slab held still, so by the reduced mass the stretch of a bond to one of its atoms is too low, by up to about half where that atom is much the lighter. Reactants and products are each at their lowest found, and apart, from runs that aren't among those timed here. Atoms count as bonded within 1.22 times the sum of their covalent radii plus 0.1 Å, and hollows of different stacking aren't told apart.", "search": "The learned potential PET-MAD began 18 scans and 40 guesses with the bonds half made, and refined the lowest, which it also tried at 24 other places. Another learned potential climbed from 32 copies of the lowest tops. DFT tried 4 of the lowest paths, and a lower one may exist. Moves between sites and conformers are taken to be faster than the step. One calculator jumped between all these structures, which is the likely cause of any warning on its trajectory's energy.", "known_errors": ["Against 15 barriers of small molecules on Ru, Rh, Ir and NiAl, derived from measurements (three are those of functionals that match molecular beams, one of them RPBE), the mean absolute error was 0.41 eV (46% of the mean size) in rev-vdW-DF2, 0.50 (55%) in r²SCAN+rVV10, 0.35 (39%) in optB88-vdW and 0.16 (18%) in RPBE. On average rev-vdW-DF2 put the 7 from the gas 0.56 eV (77%) too low, the 5 splittings on the surface 0.29 eV (31%) too low and the 3 recombinations 0.28 eV (22%) too high. In rev-vdW-DF2, 29 differences between them of over 0.2 eV (0.87 on average) were 58% off, and 86% had the right sign. So rev-vdW-DF2 missed our pass mark (0.2 eV and 25%, with differences under 50% off and 85% right in sign). RPBE met it. Trends between faces are barely tested. No measured case had a halogen, a precursor or a large ligand, or was on Mo or a silicide.", "In all 26 whole reactions that were checked against tabulated enthalpies (of metal halides, carbonyls and RuO₄), all four methods put the way from the gaseous precursor to the film too far uphill, by a mean 1.6 to 1.9 eV a molecule (47% to 57% of the mean size). Their spread doesn't show this error, and how it's shared among the steps is unknown.", "A random 162 steps were searched again on PET-MAD alone, about three times as hard and from another seed. In rev-vdW-DF2 its top was over 0.1 eV lower (about 14% of a typical barrier) in 24, and that much higher in 11. Only 10 of the lower ones were converged saddles that lead to the products, and those were at most 0.5 eV lower.", "As a test of the program alone, VASP made r²SCAN+rVV10 single points on the same structures for 1099 steps of smaller fragments without spin. Its barriers differed from our DFT code's by a mean 0.004 eV (0.6% of their mean size), and by at most 0.03."], "outcome": "The top is a saddle that was converged on DFT's forces, with a negative curvature along its mode. DFT relaxations from its two sides gave the structures before and after it. Those could stop at 0.05 eV/Å, so either may be a shelf and no true minimum.", "top_above_the_reactants_eV": {"rev-vdW-DF2": 0.08, "r²SCAN+rVV10": 0.06, "optB88-vdW": 0.08, "RPBE": 0.11, "range": "0.05 eV, of values near zero (0.02 eV without RPBE)"}, "reaction_energy_eV": {"rev-vdW-DF2": -1.05, "r²SCAN+rVV10": -1.23, "optB88-vdW": -1.17, "RPBE": -1.34, "range": "0.29 eV, 24% of their mean size (0.18 eV without RPBE)", "signs": "agree"}, "rates": {"about": "By transition-state theory, at kT/h over the highest in free energy of the top and the two sides, with no tunnelling, diffusion or count of equivalent paths. Where two fragments meet, a constant is per site, and is to be multiplied by both coverages. The adsorbate's atoms vibrate harmonically on a rigid slab, with imaginary modes and those under 50 cm⁻¹ raised to that, which understates the entropy of what is loosely bound.", "°C": [200, 300, 400], "forward": {"rev-vdW-DF2_zero_point_change_to_the_top_eV": -0.01, "rev-vdW-DF2_prefactor_over_the_top_at_300_°C_per_s": "2.0e+12", "log10_rate_constant_per_s": {"rev-vdW-DF2": [11.5, 11.7, 11.8], "r²SCAN+rVV10": [11.7, 11.8, 11.9], "optB88-vdW": [11.5, 11.6, 11.7], "RPBE": [11.2, 11.4, 11.5], "range": [0.5, 0.4, 0.4], "range_without_RPBE": [0.2, 0.2, 0.2]}}, "backward": {"rev-vdW-DF2_zero_point_change_to_the_top_eV": -0.01, "rev-vdW-DF2_prefactor_over_the_top_at_300_°C_per_s": "1.1e+12", "log10_rate_constant_per_s": {"rev-vdW-DF2": [0.1, 2.2, 3.6], "r²SCAN+rVV10": [-1.6, 0.8, 2.4], "optB88-vdW": [-1.2, 1.1, 2.8], "RPBE": [-3.3, -0.6, 1.3], "range": [3.4, 2.8, 2.3], "range_without_RPBE": [1.7, 1.4, 1.2]}}}, "in_rev-vdW-DF2": {"apart": {"Ta(NH)Br3*": "Ta to 2 N and 4 Ta; Br to 2 Ta (×2); N to 2 Ta", "Ta(NH)Br2*": "Ta to 1 N and 4 Ta; Br to 1 Ta; N to 2 Ta", "Br*": "Br to 2 Ta"}, "along_the_path": {"before": {"eV_against_the_top_on_the_structures_mesh": -0.08, "parting_Ta1–Br3_Å": 2.68, "bonded": "Ta to 2 N and 4 Ta; Br to 2 Ta (×2); N to 2 Ta"}, "top": {"eV_against_the_top_on_the_structures_mesh": 0.0, "parting_Ta1–Br3_Å": 3.09, "bonded": "Ta to 2 N and 4 Ta; Br to 2 Ta (×2); N to 2 Ta"}, "after": {"eV_against_the_top_on_the_structures_mesh": -0.54, "parting_Ta1–Br3_Å": 4.37, "bonded": "Ta to 2 N and 4 Ta; Br to 2 Ta (×2); N to 2 Ta"}}, "at_the_top": {"bonds_to_the_slab_Å": {"Ta1–N(s)": [1.99, 2.11], "Ta1–Ta(s)": [2.78, 3.04, 3.24, 3.41], "Br2–Ta(s)": [2.79, 2.97], "Br3–Ta(s)": [2.71, 3.19], "N5–Ta(s)": [2.15, 2.18]}, "own_bonds_Å": {"Ta1–Br2": 2.73, "Ta1–Br3": 3.09, "Ta1–Br4": 2.51, "Ta1–N5": 2.15, "N5–H6": 1.03}, "bader_charge_e": -0.91, "bader_charges_e": {"Ta1": 1.9, "Br2": -0.59, "Br3": -0.58, "Br4": -0.57, "N5": -1.41, "H6": 0.34}, "work_function_eV": {"clean": 4.28, "with_it": 4.75}, "d_band_centre_of_the_bonded_atoms_when_clean_eV": 0.92, "largest_move_of_a_slab_atom_Å": 0.18, "wavenumbers_cm-1": "39i 43 48 63 68 89 115 137 142 162 171 245 318 472 535 571 860 3243", "structure_Å": "Ta1 0.00 0.00 1.06; Br2 2.04 -1.76 1.53; Br3 1.80 2.48 1.46; Br4 -0.51 0.18 3.51; N5 -1.77 1.14 0.62; H6 -2.49 0.76 1.25; Ta(s) -1.51 0.10 -1.28; Ta(s) 0.48 -2.56 -0.86; Ta(s) 0.44 2.78 -0.87; N(s) 0.55 0.73 -0.84; Ta(s) 2.63 0.09 -0.48; N(s) -1.00 -1.48 0.18; Ta(s) -2.69 2.74 -0.50"}}, "run_times": ["a search for a fragment's poses with the learned potential PET-MAD (102 atoms): 807 s on 16 vCPUs (Intel Xeon).", "a search for a step's saddles with the learned potential PET-MAD (102 atoms): 732 s on 16 vCPUs (AMD EPYC).", "rev-vdW-DF2 search for a saddle and its ends in our DFT code, with the learned potential PET-MAD choosing the steps, 2 runs (102 atoms): 999 to 1,267 s each on 16 vCPUs (AMD EPYC, Intel Xeon).", "rev-vdW-DF2 relaxation of a slab in our DFT code (96 atoms): 72 s on 16 vCPUs (AMD EPYC).", "rev-vdW-DF2 single point on a slab in our DFT code, with a search for lower electronic states, 3 runs (96 to 102 atoms): 51 to 1,210 s each on 16 vCPUs (Intel Xeon).", "r²SCAN+rVV10 single point on a slab in our DFT code, with a search for lower electronic states, 2 runs (96 to 102 atoms): 514 to 728 s each on 16 vCPUs (Intel Xeon).", "optB88-vdW single point on a slab in our DFT code, with a search for lower electronic states, 2 runs (96 to 102 atoms): 78 to 90 s each on 16 vCPUs (AMD EPYC).", "RPBE single point on a slab in our DFT code, with a search for lower electronic states, 2 runs (96 to 102 atoms): 109 to 153 s each on 16 vCPUs (AMD EPYC, Intel Xeon).", "searches for saddles and their ends with a learned potential, and not DFT (102 atoms): 31 s on one shared H100.", "rev-vdW-DF2 force constants of an adsorbate by finite differences in our DFT code (102 atoms): 778 s on 16 vCPUs (AMD EPYC)."]}